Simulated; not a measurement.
{"formula": "LaP2", "space_group": "Cc", "property": "band gap", "method": {"name": "HSE06, without phonons or spin–orbit coupling, but for the values that name the coupling", "program": "dft", "known_error": "In our tests on 150 semiconductors to which it gave 1 to 4 eV, HSE06 missed the measured gap by 0.3 eV on average, and was up to about 1 eV too narrow in ionic ones."}, "notes": ["Coordinates of k are in the reciprocal axes of the conventional cell."], "values": {"band_gap_eV": 1.02, "gap_type": "indirect", "valence_top_at": "Γ", "conduction_bottom_at": "zone-boundary point k = (0, 1, 0)", "least_direct_gap_eV": 1.31, "least_direct_gap_at": "zone-boundary point k = (0, 1, 0)", "band_gap_with_spin_orbit_eV": 1.02}, "structure": {"cell": {"a": 12.598, "b": 14.035, "c": 8.88, "beta": 134.65}, "sites": [["La", "4a", 0, 0.0376, 0], ["La", "4a", 0.1034, 0.4572, 0.9107], ["La", "4a", 0.1765, 0.2279, 0.7529], ["La", "4a", 0.3802, 0.1919, 0.5569], ["P", "4a", 0.0638, 0.1332, 0.3556], ["P", "4a", 0.2045, 0.3794, 0.3185], ["P", "4a", 0.2941, 0.129, 0.146], ["P", "4a", 0.3135, 0.0347, 0.9538], ["P", "4a", 0.3213, 0.3722, 0.6551], ["P", "4a", 0.3954, 0.3691, 0.1049], ["P", "4a", 0.4619, 0.2444, 0.3068], ["P", "4a", 0.4651, 0.1152, 0.9607]], "relaxed_in": "r²SCAN", "starting_structure": "a measured one from the Crystallography Open Database"}, "ground_state": {"method": "r²SCAN", "program": "dft", "energy_above_hull_meV_per_atom": 0, "band_gap_eV": 0.73, "magnetic_order": "none"}, "notes_on_the_results": {"notes": ["Spin–orbit coupling doesn't change the gap in r²SCAN on this structure, and so is taken not to change HSE06's."]}, "run_times": {"this_property": ["HSE06 single point with band energies (24 atoms, 3×3×3 k-mesh, bands at 1 k-point): 6.4 min on 32 vCPUs (Intel Xeon).", "r²SCAN+SOC single point with band energies (24 atoms, 3×3×3 k-mesh, with a search for the band edges): 11 min on 16 vCPUs (AMD EPYC).", "Together these used 6.4 vCPU-hours.", "Of these, the runs added for a study of the band edges with spin–orbit coupling used 3.0 vCPU-hours."]}}